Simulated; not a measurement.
{"formula": "Ho2(C2O4)(HPO3)2·4H2O", "space_group": "P-1", "property": "electric field gradients and quadrupole couplings", "method": {"name": "r²SCAN", "program": "our DFT code", "known_error": "In our tests on 74 crystals, 83 quadrupole couplings of various elements lay typically 10% from the measured ones, and within 25% four times in five, though small ones can be far off."}, "notes": ["The gradients are for atoms at rest. Vzz is the tensor's principal value of largest size. A coupling is the size of eQVzz/h, for the isotope's tabulated quadrupole moment Q (Stone, IAEA, INDC(NDS)-0833, 2021). A site's number counts its element's sites in the structure's order.", "Our tests had no ²H. Where water or a CH₃, NH₃ or NH₄ group turns, a measured coupling is an average, and can be far smaller.", "Any hyperfine field from the 4f moments of Ho is left out.", "The remaining notes are on the crystal's structure and ground state.", "Ho is calculated as trivalent, with its 4f electrons held in the core, so their moment and levels are left out. Its PAW file is pslibrary's, regenerated with an added f projector that was set by agreement with VASP.", "The gap in r²SCAN is usually too narrow, but the 4f levels that are left out, above all Pr's and Tb's, can really lie inside a wide gap, and make the real one narrower still."], "caution": "Some of these results are doubtful; see the notes after them.", "structure": {"cell": {"a": 6.418, "b": 6.822, "c": 7.514, "alpha": 110.7, "beta": 94.67, "gamma": 90.93}, "sites": [["Ho", "2i", 0.1234, 0.2214, 0.4339], ["H", "2i", 0.1663, 0.5163, 0.8183], ["H", "2i", 0.276, 0.3213, 0.8533], ["H", "2i", 0.3906, 0.7097, 0.2963], ["H", "2i", 0.5473, 0.1527, 0.932], ["H", "2i", 0.5426, 0.7629, 0.8721], ["C", "2i", 0.065, 0.9078, 0.0011], ["P", "2i", 0.3323, 0.747, 0.4797], ["O", "2i", 0.06, 0.7558, 0.8456], ["O", "2i", 0.1653, 0.9236, 0.1553], ["O", "2i", 0.1797, 0.5679, 0.4702], ["O", "2i", 0.1991, 0.9425, 0.5372], ["O", "2i", 0.2005, 0.3693, 0.7584], ["O", "2i", 0.4241, 0.2126, 0.993], ["O", "2i", 0.4685, 0.2296, 0.3898]], "relaxed_in": "r²SCAN", "starting_structure": "a measured one from the Crystallography Open Database"}, "values": {"sites": {"Ho": {"Vzz_1e21_V_per_m2": null}, "H1": {"Vzz_1e21_V_per_m2": 3.38, "asymmetry": 0.14, "isotope": "2H", "quadrupole_coupling_size_MHz": 0.234, "highest_NQR_line_MHz": 0.183}, "H2": {"Vzz_1e21_V_per_m2": 3.27, "asymmetry": 0.13, "isotope": "2H", "quadrupole_coupling_size_MHz": 0.226, "highest_NQR_line_MHz": 0.177}, "H3": {"Vzz_1e21_V_per_m2": 1.75, "asymmetry": 0.02, "isotope": "2H", "quadrupole_coupling_size_MHz": 0.121, "highest_NQR_line_MHz": 0.092}, "H4": {"Vzz_1e21_V_per_m2": 3.98, "asymmetry": 0.14, "isotope": "2H", "quadrupole_coupling_size_MHz": 0.275, "highest_NQR_line_MHz": 0.216}, "H5": {"Vzz_1e21_V_per_m2": 3.84, "asymmetry": 0.14, "isotope": "2H", "quadrupole_coupling_size_MHz": 0.265, "highest_NQR_line_MHz": 0.208}, "C": {"Vzz_1e21_V_per_m2": 3.9, "asymmetry": 0.32}, "P": {"Vzz_1e21_V_per_m2": 2.48, "asymmetry": 0.89}, "O1": {"Vzz_1e21_V_per_m2": -11.2, "asymmetry": 0.65, "Vzz_axis": "at 87° to its shortest bond (to C)", "isotope": "17O", "quadrupole_coupling_size_MHz": 6.94, "highest_NQR_line_MHz": 1.95}, "O2": {"Vzz_1e21_V_per_m2": -12.1, "asymmetry": 0.48, "Vzz_axis": "at 86° to its shortest bond (to C)", "isotope": "17O", "quadrupole_coupling_size_MHz": 7.5, "highest_NQR_line_MHz": 2.16}, "O3": {"Vzz_1e21_V_per_m2": 7.87, "asymmetry": 0.23, "Vzz_axis": "towards a neighbouring P", "isotope": "17O", "quadrupole_coupling_size_MHz": 4.87, "highest_NQR_line_MHz": 1.45}, "O4": {"Vzz_1e21_V_per_m2": 7.82, "asymmetry": 0.32, "Vzz_axis": "towards a neighbouring P", "isotope": "17O", "quadrupole_coupling_size_MHz": 4.84, "highest_NQR_line_MHz": 1.42}, "O5": {"Vzz_1e21_V_per_m2": -13.3, "asymmetry": 0.73, "Vzz_axis": "at 89° to the line to its nearest atom, an H", "isotope": "17O", "quadrupole_coupling_size_MHz": 8.22, "highest_NQR_line_MHz": 2.27}, "O6": {"Vzz_1e21_V_per_m2": -15.4, "asymmetry": 0.73, "Vzz_axis": "at 89° to the line to its nearest atom, an H", "isotope": "17O", "quadrupole_coupling_size_MHz": 9.53, "highest_NQR_line_MHz": 2.64}, "O7": {"Vzz_1e21_V_per_m2": 7.8, "asymmetry": 0.25, "Vzz_axis": "towards a neighbouring P", "isotope": "17O", "quadrupole_coupling_size_MHz": 4.83, "highest_NQR_line_MHz": 1.43}}}, "ground_state": {"method": "r²SCAN", "program": "our DFT code", "energy_above_hull_meV_per_atom": 113, "magnetic_order_without_4f_moments": "none"}, "notes_on_the_results": {"notes": ["In 10²¹ V/m², Vzz comes out as +4.45 (asymmetry 0.39) at Ho. That isn't given as a value, since the 4f electrons are frozen as a round shell, which leaves out their own gradient.", "By Löwdin's projections, O2's p orbital along the axis of Vzz holds 1.80 electrons, and the two across it 1.50 each on average; O5's p orbital along the axis of Vzz holds 1.93 electrons, and the two across it 1.57 each on average; O6's p orbital along the axis of Vzz holds 1.96 electrons, and the two across it 1.56 each on average. These counts move charge from anions to cations, so they compare only between sites with like neighbours, and to about 0.03 electron. In our tests such counts followed large changes of a gradient, but not always those of about 10%.", "Where the asymmetry is near 1, Vzz's sign and axis say little."]}, "run_times": {"this_property": ["Our DFT code, r²SCAN single point with electric field gradients (30 atoms, 120 k-points): 18 s on 16 vCPUs (AMD EPYC).", "Our DFT code, r²SCAN single point (30 atoms, 120 k-points): 21 s on 16 vCPUs (AMD EPYC).", "Together these used 10 vCPU-minutes."]}}